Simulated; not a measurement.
{"film": "amorphous Zn₂SiO₄", "guest": "Ir", "method": "Plane-wave PAW DFT in our DFT code, at Γ, in fixed periodic cells with one added atom of the guest. Many starts were proposed by a learned potential, and r²SCAN found every structure here, with a cutoff of 330 eV, coarse grids and a held total spin. Energies are single points at those structures, with a free spin and the program's search for lower electronic states, in r²SCAN, r²SCAN+rVV10 and PBEsol at 570 eV, and in HSE06 and DD-PBE0 at 510 eV. (The cutoffs are smooth, and the program's warnings quote their upper ends, 10% higher.) Another method may prefer another site, spin or path than r²SCAN's. DD-PBE0 is PBE0 with 1/ε∞ of exact exchange, here 0.32. A full shell with a wide gap was tested for a magnetic state only in r²SCAN. There is no spin–orbit coupling, and no thermal or zero-point term. A cell's highest filled and lowest empty Kohn–Sham levels are given where they lie at the guest, shifted for its images, which can put them outside the gap.", "cells": "The film is modelled by 5 periodic cells, with no surface, which were chosen from 8 for a low energy and a wide gap. They were quenched from the melt, with springs to keep hot anions from pairing: 5 by the learned potential NEP89, under 1 GPa, at a median of about 8 K/ps. The learned potential PET-MAD-S 1.6 then annealed each briefly and kept whichever of 320 or more local disturbances lowered it, and r²SCAN+rVV10 relaxed it to zero stress. This record uses 2 of them.", "check_against_measurements": "We found no measured energy of solution or charge level to check these against. Ten ions' bonds in silica, two silicate glasses and As₂Se₃ were a mean of 3.7% from those in X-ray absorption, and mostly too long, which missed our mark of 3%. The measured ions have compensating charges nearby, which these lack, and six are in a glass of another composition.", "known_errors": "Cells scatter by a median 0.14 eV, and in 10 trials another seed's first search moved the stablest energy by a mean of 0.15 eV (each about 6% of a typical one), and at worst by 0.65 eV. In cells four times as large, 9 energies at charge +1 moved by a mean of 0.02 eV (about 1%), 16 at +2 by 0.10 eV (2%), and 10 at higher charges by 0.25 eV (5%), and at worst by 0.53 eV. About a tenth of charged sites have a potential that is centred away from the guest, and can be further off. VASP's r²SCAN, at the same structures, differed from 21 energies of solution by a mean of 0.04 eV (1.5%). A search twice as hard found a site over 0.1 eV lower for 16 of 81 charges, and ended that much higher for 3. Real films have rarer and deeper sites, and other defects, than a few small cells do, and their density may differ.", "film_alone": {"atoms_in_a_cell": {"O": 64, "Si": 16, "Zn": 32}, "density_g_per_cm3": 4.56, "r²SCAN_permittivity_at_Γ_as_a_median_of_three_cells": {"static": 9.92, "optical": 3.15}, "gap_at_Γ_eV": {"r²SCAN": 2.85, "r²SCAN+rVV10": 2.79, "PBEsol": 2.27, "HSE06": 4.15, "DD-PBE0": 5.62}}, "definitions": "An energy of solution is that of moving one atom from its own crystal (fcc Ir, relaxed in each semilocal method on a dense mesh), or from the vacuum, to the lowest site found in a cell. Any electrons go to or from the middle of that method's gap. A real contact sets another Fermi level, and each eV higher adds the charge × 1 eV, so a negative energy needn't mean that the metal dissolves. A charge is the whole cell's, and needn't be the guest's oxidation state. Its images are corrected by Kumagai and Oba's scheme. Charges from −1 to +3 were tried. A learned potential relaxed over 100 starts in a cell, in its voids and its bonds, and at each charge r²SCAN relaxed the lowest few and some others. In cell 1 r²SCAN also started from low sites found there for Zn, Ni, Ru and Pd. In cell 2 r²SCAN also started from low sites found there for Pt, W and Au. The guest replaces no atom, so a slow reaction with the film could end lower. A charge has values only if r²SCAN leaves no loose electron, hole or spin in the film in at least half of the cells, though the film's own bonds may take up or give a pair of electrons. A level under 0 or over the gap lies in a band. Two of the film's atoms count as bonded up to 0.33 Å over their covalent radii's sum, unless both are Si, Ge, B or P and they share two or more N, O or C neighbours. A bond is listed as broken or made only if their distance also changes by over 0.5 Å, and a metal's contacts with metals, Si or Ge aren't listed.", "stablest_charge_at_mid-gap": {"r²SCAN": "+1", "r²SCAN+rVV10": "+1", "PBEsol": "+1", "HSE06": "+2"}, "its_mean_energy_of_solution_eV": {"from_its_crystal": {"r²SCAN": 1.96, "r²SCAN+rVV10": 1.89, "PBEsol": 1.88}, "from_the_free_atom": {"r²SCAN": -5.14, "r²SCAN+rVV10": -5.69, "PBEsol": -6.49, "HSE06": -4.95, "DD-PBE0": -5.07}}, "references'_moments_μB": {"the_free_atom": 3.0}, "mean_charge_levels_over_the_valence_edge_eV": {"r²SCAN": {"+2/+1": 1.25, "+1/−1": 2.49}, "r²SCAN+rVV10": {"+3/+2": 0.71, "+2/+1": 1.24, "+1/−1": 2.47}, "PBEsol": {"+3/+2": 0.56, "+2/+1": 1.0, "+1/−1": 2.31}, "HSE06": {"+3/+2": 1.73, "+2/+1": 2.15, "+1/−1": 3.58}, "DD-PBE0": {"+3/+2": 2.62, "+2/+1": 3.01, "+1/−1": 4.46}}, "methods_agree_on": {"the_stablest_charge": false, "the_sign_from_its_crystal": true, "the_sign_from_the_free_atom": true}, "by_charge": {"−1": {"mean_from_its_crystal_eV": {"r²SCAN": 4.1, "r²SCAN+rVV10": 4.05, "PBEsol": 4.24}, "mean_from_the_free_atom_eV": {"r²SCAN": -3.01, "r²SCAN+rVV10": -3.53, "PBEsol": -4.14, "HSE06": -1.87, "DD-PBE0": -1.58}, "r²SCAN_lowest_sites": {"cell 1": {"charge_correction_in_that_eV": 0.15, "film's_bonds_changed": {"broken": {"Zn–O": 6}, "made": {"Zn–O": 3}}, "neighbours_Å": "O 1.98, O 2.05, Zn 2.43, Zn 2.45, Zn 2.56", "guest's_Bader_charge_e": -0.13, "cell's_moment_μB": 0, "highest_filled_level": {"over_the_film's_valence_edge_eV": 2.01}}, "cell 2": {"from_its_crystal_eV": 4.2, "charge_correction_in_that_eV": 0.17, "film's_bonds_changed": {"broken": {"Zn–O": 4}, "made": {"Zn–O": 4}}, "guest's_Bader_charge_e": 0.0, "cell's_moment_μB": 0, "highest_filled_level": {"over_the_film's_valence_edge_eV": 2.05, "share_on_the_guest": 0.74}, "atoms_within_3.6_Å_of_the_guest_xyz": "O 0.01 -1.21 -1.66; O -0.10 1.16 1.89; Zn -1.58 0.94 -1.58; Zn 1.18 1.60 -1.42; O 1.04 -1.78 1.32; Zn -2.05 0.41 2.01; Si 0.95 2.37 1.48; O -1.56 -1.61 1.93; Zn 2.56 -0.40 1.48; O 2.37 1.60 1.48; O 0.54 3.19 0.09; Si -0.91 -2.56 -1.81; Si -0.11 -2.16 2.47; Zn 1.54 -3.02 -0.08; O -2.68 1.92 0.83; Zn -1.49 3.24 0.15; O -3.40 0.22 -1.11; O -2.30 -2.59 -0.94; O 2.67 0.03 -2.41"}}}, "0": {"mean_from_its_crystal_eV": {"r²SCAN": 3.25, "r²SCAN+rVV10": 3.18, "PBEsol": 3.16}, "mean_from_the_free_atom_eV": {"r²SCAN": -3.86, "r²SCAN+rVV10": -4.4, "PBEsol": -5.22, "HSE06": -3.09, "DD-PBE0": -2.9}, "r²SCAN_lowest_sites": {"cell 1": {"film's_bonds_changed": {"broken": {"Zn–O": 5}, "made": {"Zn–O": 2}}, "neighbours_Å": "O 1.94, O 1.94, Zn 2.46, Zn 2.51", "guest's_Bader_charge_e": 0.22, "cell's_moment_μB": 1.0, "guest's_Hirshfeld_moment_μB": 0.8, "highest_filled_level": {"over_the_film's_valence_edge_eV": 1.09, "share_on_the_guest": 0.62}, "lowest_empty_level": {"over_the_film's_valence_edge_eV": 2.04, "share_on_the_guest": 0.72}}, "cell 2": {"from_its_crystal_eV": 3.08, "film's_bonds_changed": {"broken": {"Zn–O": 18, "Si–O": 1}, "made": {"Zn–O": 14, "Si–O": 2}}, "neighbours_Å": "O 2.02, O 2.07, O 2.08, O 2.14, Zn 2.48, Zn 2.62", "guest's_Bader_charge_e": 0.57, "cell's_moment_μB": 1.0, "guest's_Hirshfeld_moment_μB": 0.05}}}, "+1": {"mean_from_its_crystal_eV": {"r²SCAN": 1.96, "r²SCAN+rVV10": 1.89, "PBEsol": 1.88}, "mean_from_the_free_atom_eV": {"r²SCAN": -5.14, "r²SCAN+rVV10": -5.69, "PBEsol": -6.49, "HSE06": -4.88, "DD-PBE0": -4.88}, "r²SCAN_lowest_sites": {"cell 1": {"charge_correction_in_that_eV": 0.1, "film's_bonds_changed": {"broken": {"Zn–O": 4, "Si–O": 1}, "made": {"Zn–O": 7, "Si–O": 1}}, "neighbours_Å": "O 2.04, O 2.07, O 2.14, O 2.14, Zn 2.48, Zn 2.49", "guest's_Bader_charge_e": 0.62, "cell's_moment_μB": 0, "highest_filled_level": {"over_the_film's_valence_edge_eV": 0.93, "share_on_the_guest": 0.68}}, "cell 2": {"from_its_crystal_eV": 1.71, "charge_correction_in_that_eV": 0.04, "film's_bonds_changed": {"broken": {"Zn–O": 18, "Si–O": 1}, "made": {"Zn–O": 15, "Si–O": 2}}, "neighbours_Å": "O 2.02, O 2.07, O 2.08, O 2.14, Zn 2.48, Zn 2.63", "guest's_Bader_charge_e": 0.59, "cell's_moment_μB": 0, "highest_filled_level": {"over_the_film's_valence_edge_eV": 1.6, "share_on_the_guest": 0.66}}}}, "+2": {"mean_from_its_crystal_eV": {"r²SCAN": 2.14, "r²SCAN+rVV10": 2.04, "PBEsol": 2.02}, "mean_from_the_free_atom_eV": {"r²SCAN": -4.97, "r²SCAN+rVV10": -5.54, "PBEsol": -6.36, "HSE06": -4.95, "DD-PBE0": -5.07}, "r²SCAN_lowest_sites": {"cell 1": {"charge_correction_in_that_eV": 0.55, "film's_bonds_changed": {"broken": {"Zn–O": 4, "Si–O": 1}, "made": {"Zn–O": 6, "Si–O": 1}}, "neighbours_Å": "O 2.00, O 2.01, O 2.01, O 2.08, Zn 2.57, Zn 2.57", "guest's_Bader_charge_e": 0.99, "cell's_moment_μB": 1.0, "highest_filled_level": {"over_the_film's_valence_edge_eV": -0.19, "share_on_the_guest": 0.61}, "lowest_empty_level": {"over_the_film's_valence_edge_eV": 0.7, "share_on_the_guest": 0.66}, "atoms_within_3.6_Å_of_the_guest_xyz": "O 1.84 -0.78 0.14; O 0.98 1.72 0.36; O -0.70 -1.86 -0.33; O -1.77 1.03 -0.37; Zn -0.98 -0.56 2.31; Zn -0.97 0.49 -2.33; Zn 2.71 0.96 -0.54; Si 1.95 -1.58 1.59; O 0.46 -2.21 1.94; Si -3.03 -0.04 -0.59; Si -0.26 -3.07 0.72; O 0.51 -0.29 -3.23; O -2.52 -0.73 -2.00; O -3.20 -0.98 0.67; Si 1.10 3.34 0.13"}, "cell 2": {"from_its_crystal_eV": 1.44, "charge_correction_in_that_eV": 0.4, "film's_bonds_changed": {"broken": {"Zn–O": 17, "Si–O": 1}, "made": {"Zn–O": 14, "Si–O": 2}}, "neighbours_Å": "O 1.91, O 2.01, O 2.04, O 2.13, Zn 2.52", "guest's_Bader_charge_e": 0.94, "cell's_moment_μB": 1.0, "highest_filled_level": {"share_on_the_guest": 0.63}, "lowest_empty_level": {"over_the_film's_valence_edge_eV": 1.76, "share_on_the_guest": 0.66}}}}}, "doubts": ["Some of these results are doubtful; see the notes after them."], "notes_on_the_results": {"doubts": ["At charge 0 in cell 2, in r²SCAN, r²SCAN+rVV10, PBEsol, HSE06 and DD-PBE0, an electron lies in the film, away from the guest.", "At charge 0 in cell 2, the program questions the state or energy in HSE06 and DD-PBE0 (gap_may_close).", "At charge 0, the cells' sites rank quite differently in PBEsol than in r²SCAN, so the mean there is probably too high, and its levels unsure."]}, "run_times": ["the guest's starting places, by geometry alone, 2 runs: 16 to 21 s each on 4 vCPUs (Intel Xeon).", "relaxations with a learned potential, and not DFT, 20 runs (113 atoms): 8 to 19 s each on one shared H100.", "relaxations at each charge, in r²SCAN at the searches' cutoff, in our DFT code, 2 runs (113 atoms): 219 to 248 s each on one H100.", "relaxations at each charge, in r²SCAN at the searches' cutoff, in our DFT code, 11 runs (113 atoms): 368 to 1,705 s each on 4 vCPUs (AMD EPYC, AMD EPYC 9755).", "relaxations of the film with the guest taken out, in r²SCAN at the searches' cutoff, in our DFT code, 4 runs (112 atoms): 167 to 822 s each on 4 vCPUs (AMD EPYC 9755).", "single points in r²SCAN, with the search for lower states, in our DFT code, 4 runs (112 atoms): 47 to 301 s each on 8 vCPUs (AMD EPYC 9755).", "single points in r²SCAN, then r²SCAN+rVV10, then PBEsol, with the search for lower states, in our DFT code, 12 runs (112 to 113 atoms): 65 to 375 s each on 8 vCPUs (AMD EPYC, AMD EPYC 9755).", "single points in HSE06, then DD-PBE0, with the search for lower states, in our DFT code, 2 runs (112 atoms): 13 to 15 s each on one H200.", "single points in HSE06, then DD-PBE0, with the search for lower states, in our DFT code, 10 runs (113 atoms): 25 to 41 s each on one H100.", "the free atom in r²SCAN, in our DFT code (1 atoms): 272 s on 8 vCPUs (AMD EPYC).", "the free atom in r²SCAN+rVV10, in our DFT code (1 atoms): 353 s on 8 vCPUs (AMD EPYC).", "the free atom in PBEsol, in our DFT code (1 atoms): 389 s on 8 vCPUs (AMD EPYC).", "the free atom in HSE06, in our DFT code (1 atoms): 138 s on 8 vCPUs (AMD EPYC).", "the free atom in DD-PBE0, in our DFT code (1 atoms): 172 s on 8 vCPUs (Intel Xeon).", "the guest's own crystal, relaxed in r²SCAN, in our DFT code (1 atoms): 13 s on 8 vCPUs (AMD EPYC).", "the guest's own crystal, relaxed in r²SCAN+rVV10, in our DFT code (1 atoms): 15 s on 8 vCPUs (AMD EPYC).", "the guest's own crystal, relaxed in PBEsol, in our DFT code (1 atoms): 10 s on 8 vCPUs (AMD EPYC)."]}